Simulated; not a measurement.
{"material": "amorphous SiO₂/largely crystalline HfO₂ with an oxide layer of 75% Ce and 25% Nb", "family": "dipole layers between amorphous silica and largely crystalline hafnia", "design": {"dopant": "Nb", "codopant": "Ce", "share": 75}, "added_cations_1e14_per_cm2": {"Ce": 5.44, "Nb": 1.81}, "method": "Learned potentials made this structure. NEP89 quenched the two films, and PET-MAD relaxed them, and then, with every mass set to 25 u, melted the middle of the stack at 5000 K, held it at 3200 K for 4.5 ps, cooled it to 1400 K in 9 ps and then to 100 K, and relaxed it. r²SCAN at 500 eV (PAW, Γ point, dipole correction) then relaxed it for up to 12 steps, towards 0.12 eV/Å. Atoms tagged 0 stayed where the potentials put them, and those tagged 2 moved as one body. The undoped stacks' and crystalline oxides' values were calculated beforehand in the DFT code, with the same PAW files. A threshold shift is the vacuum step of a blank, which is the same stack with a layer of HfO₂, less this stack's.", "check_against_measurements": "This method missed its check: for six elements, differences between mean shifts were 0.32 V off, where 0.25 was allowed and predicting no change gives 0.44. That supports a large change's direction, and not its size. The other quantities are unchecked. No measured shift was compared for Ce. No measured shift was compared for Nb.", "limits": "There is no silicon channel, gate metal or fixed charge, and the layer was put at the interface by hand. The potentials have no explicit long-range electrostatics. PET-MAD's energies favour large dipoles more than r²SCAN's do, so it probably exaggerates differences between layers. The slab's free faces can set its gap. The melt's height is fixed by an assumed volume for each oxide, which the added thickness mostly repeats.", "note": "This is one small glass. Its step scatters from glass to glass by 0.6 to 1.2 V, depending on the layer, so only the mean of many is a prediction. A state's shares are as the DFT code divides it among the atoms, and another division would give other shares.", "zero_of_the_shifts": "The blank only adds HfO₂ to HfO₂, which should shift nothing, yet its vacuum step lies 0.26 ± 0.05 V from that of the stack with no layer, for an unknown cause. So the zero of these shifts is unsure by about that much, and those from the blank were mostly more negative than the measured ones.", "threshold_shift_of_all_cells_V": {"mean": -0.548, "standard_error": 0.058, "cells": 121, "mean_from_the_stack_with_no_layer": -0.285}, "r2SCAN": {"vacuum_step_hafnia_less_silica_eV": -0.577, "slab_gap_eV": 1.584, "highest_filled_state_shares": {"O": 0.95, "Si": 0.0, "Hf": 0.05, "Nb": 0.0, "Ce": 0.0}, "lowest_empty_state_shares": {"O": 0.04, "Si": 0.0, "Hf": 0.0, "Nb": 0.0, "Ce": 0.96}, "threshold_shift_V": -0.34, "largest_force_left_eV_per_angstrom": 0.112, "dopants": {"Ce": {"effective_coordination_number": 5.17, "oxygen_bond_angstrom": 2.242, "share_of_its_oxygens_on_Si": 0.24, "share_of_its_oxygens_on_Hf": 0.76}, "Nb": {"effective_coordination_number": 4.24, "oxygen_bond_angstrom": 1.893, "share_of_its_oxygens_on_Si": 0.11, "share_of_its_oxygens_on_Hf": 0.67}}, "Si_O_Si_bridges": 42, "oxygens_on_one_Si": 12, "O_O_bonds": 0}, "structure_from_the_learned_potentials": {"cell_angstrom": [10.5, 10.5, 30.0], "elements": "O O O O O O O O O O Si O O Si O Si O Si Si Si O O Si O Si Si O O O O O O O O O Si Si Si Si O O O O Si Si Si Si O O O O O O Si O Si Si Si O Si Si O O O Si O O O O O O O O O Hf O O Hf O O O O Hf Hf O Hf Hf O O O O O O O Hf Hf Hf O O O Hf O O O O Hf O O O O O Hf Hf O O O O Hf O O O Hf Hf O O Hf Hf O O O Hf O Hf O O Hf Hf O Hf O Hf O O O O O Nb O Ce O O O O Ce O Ce O Ce O O Ce O Nb O Ce O O O O", "tags": "1111110101100110011011001100011111101000000011001010110101000101010000002122121222221111211211111221122111122212122222112121221122222111112122111111111111111111111111111", "positions_angstrom": [[0.045, 3.64, 13.97], [4.62, 6.434, 13.572], [8.15, 1.752, 16.238], [1.328, 0.501, 10.141], [9.456, 5.145, 11.599], [6.022, 0.335, 17.09], [4.453, 9.65, 6.937], [9.357, 1.471, 12.892], [8.537, 1.467, 6.488], [8.54, 7.307, 10.509], [3.583, 5.903, 12.416], [7.376, 3.233, 5.175], [0.946, 4.693, 7.177], [4.81, 0.369, 13.701], [6.117, 0.157, 10.806], [6.876, 3.673, 9.099], [5.668, 2.308, 6.7], [4.059, 2.876, 12.147], [1.74, 2.07, 10.463], [7.638, 4.477, 6.216], [7.498, 4.747, 10.114], [7.022, 2.117, 9.601], [7.037, 1.801, 5.96], [3.736, 7.984, 8.996], [0.253, 2.204, 13.29], [10.435, 10.293, 9.684], [4.227, 7.091, 6.589], [0.634, 2.072, 6.768], [2.06, 8.692, 7.07], [0.482, 2.393, 17.013], [1.352, 5.496, 18.875], [4.156, 6.116, 10.876], [9.436, 9.884, 10.878], [0.957, 2.442, 11.825], [0.25, 6.134, 14.236], [10.15, 5.696, 7.201], [8.959, 8.478, 11.558], [1.544, 3.213, 7.506], [5.978, 0.838, 9.347], [6.539, 0.26, 5.583], [0.088, 8.867, 8.903], [5.784, 6.479, 8.566], [7.687, 3.846, 7.714], [4.573, 2.698, 7.826], [6.081, 9.242, 11.672], [4.848, 7.089, 9.782], [0.469, 8.68, 7.321], [9.09, 5.178, 6.076], [5.783, 8.071, 10.641], [5.279, 3.87, 8.741], [5.624, 3.073, 11.82], [10.352, 9.984, 6.545], [3.282, 2.367, 10.811], [1.576, 1.725, 15.945], [9.738, 0.863, 8.675], [0.912, 7.347, 13.391], [5.798, 6.813, 6.958], [8.833, 5.728, 10.214], [4.536, 1.378, 8.782], [9.944, 0.983, 7.075], [3.575, 8.362, 7.407], [10.177, 7.933, 12.464], [6.461, 5.6, 6.129], [3.91, 1.612, 13.165], [6.073, 9.755, 6.8], [6.371, 0.831, 13.793], [9.519, 5.755, 8.694], [6.605, 8.215, 6.648], [3.15, 3.108, 7.165], [6.627, 10.364, 8.216], [1.504, 2.949, 9.094], [10.481, 7.232, 6.804], [4.655, 1.349, 23.007], [9.879, 5.357, 21.237], [1.153, 8.07, 24.397], [1.15, 9.324, 22.814], [6.38, 10.302, 21.122], [6.402, 5.485, 23.297], [3.958, 2.052, 17.916], [1.155, 6.598, 23.009], [6.401, 4.11, 24.767], [8.149, 9.326, 22.814], [9.903, 5.487, 23.297], [4.655, 2.818, 24.399], [1.336, 8.511, 14.411], [1.13, 4.54, 20.601], [0.922, 8.894, 16.298], [2.582, 3.085, 20.386], [8.152, 6.601, 23.007], [7.976, 0.177, 18.774], [2.644, 2.953, 15.827], [1.156, 4.072, 22.817], [6.378, 4.933, 21.167], [2.413, 8.266, 17.434], [3.044, 6.673, 18.593], [3.125, 1.365, 19.63], [6.237, 1.524, 18.848], [2.905, 1.67, 24.824], [2.902, 4.111, 24.775], [0.243, 6.969, 16.707], [8.266, 4.244, 20.545], [9.898, 1.672, 24.824], [2.905, 6.922, 24.825], [4.601, 5.214, 18.922], [7.95, 5.394, 19.019], [4.269, 3.755, 16.798], [10.136, 8.203, 20.142], [6.402, 9.362, 24.772], [8.153, 1.354, 22.998], [4.653, 6.6, 23.005], [1.335, 0.379, 19.262], [9.9, 0.236, 23.298], [4.537, 4.188, 20.706], [6.402, 6.919, 24.824], [9.903, 6.922, 24.823], [4.659, 9.325, 22.812], [4.65, 4.073, 22.816], [2.902, 0.236, 23.297], [6.248, 7.716, 20.384], [2.824, 8.098, 20.211], [1.152, 1.348, 23.014], [4.727, 9.04, 20.681], [4.654, 8.07, 24.397], [9.912, 0.083, 21.114], [2.903, 9.363, 24.766], [8.153, 2.82, 24.393], [9.15, 5.028, 13.624], [7.74, 3.541, 13.835], [8.153, 4.078, 22.811], [6.407, 1.669, 24.822], [8.152, 8.07, 24.398], [9.901, 4.113, 24.768], [6.405, 0.233, 23.296], [2.95, 5.441, 21.194], [7.815, 2.475, 19.726], [1.133, 9.375, 20.67], [6.459, 6.604, 18.563], [4.603, 10.391, 19.181], [1.153, 2.821, 24.401], [6.3, 3.183, 17.613], [2.904, 5.483, 23.302], [9.898, 9.363, 24.769], [3.002, 0.027, 21.23], [7.609, 6.407, 14.037], [9.848, 9.94, 16.887], [7.565, 8.964, 12.3], [6.02, 6.701, 14.892], [3.399, 4.298, 12.622], [0.706, 5.053, 16.507], [1.999, 0.239, 16.518], [6.071, 5.875, 16.568], [8.824, 4.606, 15.931], [1.028, 1.348, 14.432], [7.779, 9.771, 16.615], [2.183, 6.74, 12.548], [7.408, 2.006, 12.35], [4.747, 7.814, 18.225], [4.176, 9.674, 16.98], [5.524, 3.62, 15.264], [4.129, 10.347, 15.033], [9.844, 1.474, 18.772], [5.035, 2.299, 20.296], [7.38, 3.359, 15.922], [4.898, 9.523, 12.72], [8.21, 9.049, 20.432], [10.243, 3.199, 19.911], [2.982, 5.441, 16.814], [6.058, 8.424, 15.484], [7.626, 8.135, 18.025]]}, "structure_after_r2SCAN": {"cell_angstrom": [10.5, 10.5, 30.0], "elements": "O O O O O O O O O O Si O O Si O Si O Si Si Si O O Si O Si Si O O O O O O O O O Si Si Si Si O O O O Si Si Si Si O O O O O O Si O Si Si Si O Si Si O O O Si O O O O O O O O O Hf O O Hf O O O O Hf Hf O Hf Hf O O O O O O O Hf Hf Hf O O O Hf O O O O Hf O O O O O Hf Hf O O O O Hf O O O Hf Hf O O Hf Hf O O O Hf O Hf O O Hf Hf O Hf O Hf O O O O O Nb O Ce O O O O Ce O Ce O Ce O O Ce O Nb O Ce O O O O", "tags": "1111110101100110011011001100011111101000000011001010110101000101010000002122121222221111211211111221122111122212122222112121221122222111112122111111111111111111111111111", "positions_angstrom": [[-0.026, 3.665, 13.897], [4.581, 6.495, 13.472], [8.155, 1.961, 16.147], [1.326, 0.484, 10.138], [9.49, 5.19, 11.539], [5.992, 0.51, 16.865], [4.453, 9.65, 6.937], [9.292, 1.45, 12.904], [8.537, 1.467, 6.488], [8.485, 7.329, 10.449], [3.55, 5.927, 12.337], [7.376, 3.233, 5.175], [0.946, 4.693, 7.177], [4.775, 0.374, 13.605], [6.135, 0.174, 10.798], [6.876, 3.673, 9.099], [5.668, 2.308, 6.7], [4.035, 2.918, 12.104], [1.706, 2.061, 10.448], [7.638, 4.477, 6.216], [7.495, 4.75, 10.11], [7.026, 2.116, 9.584], [7.037, 1.801, 5.96], [3.736, 7.984, 8.996], [0.187, 2.233, 13.22], [10.43, 10.29, 9.68], [4.227, 7.091, 6.589], [0.634, 2.072, 6.768], [2.06, 8.692, 7.07], [0.492, 2.548, 16.82], [1.31, 5.671, 18.621], [4.158, 6.088, 10.818], [9.396, 9.902, 10.848], [0.835, 2.474, 11.734], [0.312, 6.165, 14.143], [10.15, 5.696, 7.201], [8.916, 8.488, 11.502], [1.544, 3.213, 7.506], [5.978, 0.838, 9.347], [6.539, 0.26, 5.583], [0.088, 8.867, 8.903], [5.784, 6.479, 8.566], [7.687, 3.846, 7.714], [4.573, 2.698, 7.826], [6.069, 9.253, 11.631], [4.848, 7.089, 9.764], [0.469, 8.68, 7.321], [9.09, 5.178, 6.076], [5.782, 8.078, 10.609], [5.279, 3.87, 8.741], [5.591, 3.114, 11.732], [10.352, 9.984, 6.545], [3.238, 2.357, 10.807], [1.602, 1.852, 15.792], [9.738, 0.863, 8.675], [0.916, 7.396, 13.282], [5.798, 6.813, 6.958], [8.815, 5.752, 10.184], [4.536, 1.378, 8.782], [9.944, 0.983, 7.075], [3.575, 8.362, 7.407], [10.14, 7.925, 12.385], [6.461, 5.6, 6.129], [3.919, 1.661, 13.122], [6.073, 9.755, 6.8], [6.339, 0.814, 13.745], [9.519, 5.755, 8.694], [6.605, 8.215, 6.648], [3.15, 3.108, 7.165], [6.627, 10.364, 8.216], [1.504, 2.949, 9.094], [10.481, 7.232, 6.804], [4.653, 1.564, 22.72], [9.869, 5.572, 20.955], [1.151, 8.285, 24.11], [1.148, 9.539, 22.527], [6.373, 10.523, 20.811], [6.399, 5.701, 23.01], [3.928, 2.227, 17.695], [1.153, 6.814, 22.722], [6.399, 4.326, 24.48], [8.147, 9.541, 22.527], [9.9, 5.702, 23.01], [4.652, 3.034, 24.112], [1.317, 8.608, 14.252], [1.111, 4.72, 20.357], [0.905, 9.019, 16.132], [2.577, 3.29, 20.155], [8.15, 6.816, 22.72], [7.976, 0.332, 18.523], [2.654, 3.087, 15.626], [1.153, 4.288, 22.53], [6.376, 5.145, 20.862], [2.392, 8.376, 17.264], [3.03, 6.812, 18.454], [3.113, 1.576, 19.4], [6.237, 1.646, 18.659], [2.902, 1.886, 24.538], [2.9, 4.327, 24.488], [0.172, 7.161, 16.519], [8.272, 4.43, 20.283], [9.896, 1.887, 24.537], [2.902, 7.137, 24.538], [4.592, 5.351, 18.64], [7.98, 5.57, 18.75], [4.253, 3.928, 16.611], [10.164, 8.44, 19.793], [6.4, 9.577, 24.485], [8.151, 1.569, 22.712], [4.65, 6.816, 22.718], [1.331, 0.585, 19.018], [9.898, 0.451, 23.011], [4.539, 4.365, 20.439], [6.399, 7.135, 24.537], [9.9, 7.137, 24.536], [4.656, 9.54, 22.525], [4.647, 4.289, 22.529], [2.9, 0.451, 23.01], [6.281, 7.906, 20.178], [2.818, 8.309, 19.994], [1.149, 1.564, 22.727], [4.726, 9.21, 20.432], [4.652, 8.285, 24.11], [9.903, 0.292, 20.824], [2.901, 9.578, 24.479], [8.15, 3.035, 24.106], [9.154, 5.116, 13.546], [7.729, 3.65, 13.724], [8.15, 4.293, 22.524], [6.405, 1.884, 24.535], [8.149, 8.286, 24.111], [9.899, 4.329, 24.481], [6.403, 0.449, 23.009], [2.952, 5.677, 20.86], [7.828, 2.642, 19.478], [1.144, 9.58, 20.399], [6.466, 6.776, 18.366], [4.585, 10.576, 18.949], [1.15, 3.037, 24.114], [6.247, 3.358, 17.455], [2.901, 5.699, 23.015], [9.895, 9.578, 24.482], [3.0, 0.224, 20.963], [7.598, 6.504, 13.844], [9.826, 10.107, 16.63], [7.54, 8.968, 12.276], [6.021, 6.813, 14.716], [3.353, 4.329, 12.573], [0.698, 5.206, 16.37], [2.014, 0.38, 16.409], [6.09, 5.973, 16.383], [8.814, 4.784, 15.785], [1.05, 1.398, 14.305], [7.75, 9.984, 16.343], [2.167, 6.794, 12.416], [7.371, 2.069, 12.33], [4.728, 7.964, 18.092], [4.14, 9.793, 16.844], [5.513, 3.749, 15.083], [4.008, 10.315, 14.867], [9.826, 1.636, 18.548], [5.024, 2.478, 20.06], [7.346, 3.555, 15.82], [4.85, 9.539, 12.621], [8.213, 9.233, 20.175], [10.233, 3.409, 19.633], [2.938, 5.605, 16.611], [6.061, 8.535, 15.29], [7.567, 8.319, 17.78]]}, "run_times": ["melt and quench of 2 cells with the learned potential PET-MAD, 64 runs (169 atoms): 2,095 to 5,695 s each on 4 vCPUs (AMD EPYC, Intel Xeon).", "r²SCAN relaxation, 127 runs (169 atoms): 546 to 6,864 s each on 16 vCPUs (AMD EPYC, Intel Xeon).", "HSE06 single point, 4 runs (169 atoms): 672 to 1,962 s each on 16 vCPUs (AMD EPYC, Intel Xeon).", "r²SCAN relaxation, with no result as it passed its time limit: 21,604 s on 16 vCPUs (Intel Xeon)."]}